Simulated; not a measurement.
{"formula": "Sr2Pa2O5Se2", "space_group": "I4/mmm", "property": "electric field gradients and quadrupole couplings", "method": {"name": "r²SCAN", "program": "dft", "known_error": "In our tests on 74 crystals, 83 quadrupole couplings of various elements lay typically 10% from the measured ones, and within 25% four times in five, though small ones can be far off."}, "notes": ["The gradients are for atoms at rest. Vzz is the tensor's principal value of largest size. A coupling is the size of eQVzz/h, for the isotope's tabulated quadrupole moment Q (Stone, IAEA, INDC(NDS)-0833, 2021). A site's number counts its element's sites in the structure's order. The gradients are calculated with harder PAW data than usual, which can change the gradients at elements other than Pa by about a tenth.", "Spin–orbit coupling is left out, which can move the gradients at and beside Pa. In our tests it moved some heavy elements' by next to nothing, and Bi's in Bi₂Se₃ by over half.", "The remaining notes are on the crystal's structure and ground state.", "Few compounds of Pa have been made, so a missing competing phase is likelier than usual.", "Where empty 5f levels set the gap, that in r²SCAN can be far narrower than a hybrid functional's, and we haven't tested it against measurement.", "With spin–orbit coupling a gap in r²SCAN is usually too narrow, so it needn't be nearer the real one than the gap without."], "values": {"sites": {"Sr": {"Vzz_1e21_V_per_m2": 4.32, "asymmetry": 0.0, "isotope": "87Sr", "quadrupole_coupling_size_MHz": 31.9, "highest_NQR_line_MHz": 5.31}, "Pa": {"Vzz_1e21_V_per_m2": 22.2, "asymmetry": 0.0, "Vzz_axis": "along c (towards a neighbouring O)"}, "O1": {"Vzz_1e21_V_per_m2": 0.126, "asymmetry": 0.0, "isotope": "17O", "quadrupole_coupling_size_MHz": 0.078, "highest_NQR_line_MHz": 0.023}, "O2": {"Vzz_1e21_V_per_m2": 0.39, "asymmetry": 0.42, "isotope": "17O", "quadrupole_coupling_size_MHz": 0.24, "highest_NQR_line_MHz": 0.07}, "Se": {"Vzz_1e21_V_per_m2": 5.78, "asymmetry": 0.0}}}, "structure": {"cell": {"a": 4.303, "c": 25.338}, "sites": [["Sr", "4e", 0, 0, 0.3255], ["Pa", "4e", 0, 0, 0.0834], ["O", "2a", 0, 0, 0], ["O", "8g", 0, 0.5, 0.097], ["Se", "4e", 0, 0, 0.1983]], "relaxed_in": "r²SCAN", "starting_structure": "a calculated one from the Alexandria database"}, "ground_state": {"method": "r²SCAN", "program": "dft", "energy_above_hull_meV_per_atom": 58, "magnetic_order": "none"}, "run_times": {"this_property": ["r²SCAN single point with electric field gradients (11 atoms, 144 k-points, 800 eV cutoff): 1.7 min on 4 vCPUs (Intel Xeon)."]}}